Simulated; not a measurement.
{"formula": "C6H10MnN8O", "space_group": "P-1", "property": "relaxed structure and formation energy", "method": {"name": "r²SCAN+rVV10", "program": "dft", "known_error": "On molecular and organic crystals with hydrogen in our tests, none with a Hubbard U, it put 14 formation energies 0.1 eV per atom below their measured enthalpies, and made volumes 5% too small, on average. Its competing phases and elements may have used one too. Put on one zero, their energies agreed within 0.13 meV per atom in nine of ten, but about one magnetic run in fifty ended in another state."}, "notes": ["The hull is built from a list of measured and predicted phases of these elements, in the same method. Most of those were relaxed by a learned potential and then loosely by DFT, which in a few left the potential's cell as it was.", "In our tests the cohesive energies of 22 transition metals missed by 0.4 eV per atom on average, and a compound carries its elements' errors in proportion.", "The formation energy leaves out zero-point energy, which matters with so much hydrogen.", "An organic compound can lie far above the hull and still keep, since its bonds change only over high barriers.", "The groups are judged by their atoms' distances, and leave out bonds to metals.", "A label such as Mn1 counts that element's sites, in the structure's order.", "The formation energy is relative to antiferromagnetic δ-Mn (lower in r²SCAN+rVV10 than its usual form), graphite, O₂ molecules, N₂ molecules and H₂ molecules.", "Our list of phases has no other structure of this formula, so none was compared.", "r²SCAN makes azides too stable beside N₂. In our tests without dispersion, 11 metal azides all came out below their measured formation enthalpies (Gray and Waddington, 1956, Proc. R. Soc. Lond. A 235, 106), by 0.5 to 1.1 eV for each N₃ group. So an azide can seem stable though the real one would release energy by giving off N₂.", "Without a U, the gap in r²SCAN+rVV10 of a compound with moments on an open d shell can be several times too narrow.", "r²SCAN+rVV10 can choose the wrong magnetic order, or give one to a crystal that really has none."], "values": {"formation_energy_eV_per_atom": -0.097, "energy_above_hull_meV_per_atom": 269, "cohesive_energy_eV_per_atom": 4.49, "band_gap_eV": 1.12, "gap_is_direct": false, "least_direct_gap_eV": 1.25, "density_g_per_cm3": 1.76, "volume_Å3_per_atom": 9.63, "magnetic_order": "ferrimagnetic", "kind_of_order_is_decided_in_this_method": true, "net_moment_μB_per_formula_unit": 0.0, "covalent_groups_of_non_metals_per_formula_unit": {"C6H8N2": 1, "H2O": 1, "N3": 2}, "dimensions_of_bonding": 2, "is_polar": false, "nearest_neighbours_Å": {"O–H": 0.98, "C–H": 1.08, "N–N": 1.16, "C–N": 1.33, "Mn–N": 2.16, "Mn–O": 2.17}, "neighbours": {"Mn1": "2 O at 2.17 Å and 4 N at 2.18 Å [MnO₂N₄ octahedron]", "Mn2": "6 N (2 at 2.16, 2 at 2.17 and 2 at 2.29 Å) [MnN₆ octahedron, angles 87 to 93°; 2 more N at 2.90 Å]", "C1": "1 N at 1.34 Å and 2 C at 1.40 and 1.50 Å", "C2, C3 and C5": "1 H at 1.08 to 1.09 Å, 1 N at 1.33 to 1.34 Å and 1 C at 1.39 to 1.40 Å (N–C–C 121 to 122°)", "C4": "2 H at 1.09 and 1.10 Å (108° apart) and 2 C at 1.50 and 1.53 Å (C–C–C 111°)", "C6": "3 H at 1.09 Å and 1 C at 1.53 Å", "O": "2 H at 0.98 and 0.99 Å (106° apart) and 1 Mn at 2.17 Å", "N1": "2 C at 1.33 and 1.34 Å (118° apart)", "N2, N3, N6 and N8": "1 N at 1.16 to 1.18 Å and 1 Mn at 2.16 to 2.18 Å (N–N–Mn 116 to 132°)", "N4 and N7": "2 N at 1.16 to 1.18 Å (178° apart)", "N5": "2 C at 1.33 and 1.34 Å (118° apart) and 1 Mn at 2.29 Å", "H1, H3, H4, H5, H7, H8, H9 and H10": "1 C at 1.08 to 1.10 Å", "H2 and H6": "1 O at 0.98 to 0.99 Å, facing 1 N at 1.78 to 1.85 Å (O–H···N 175 to 177°)"}, "lowest_mixture_of_other_formulas": [{"formula": "C3H6N6", "space_group": "P2_1/c", "share_of_atoms": 0.637, "formation_energy_eV_per_atom": -0.23}, {"formula": "NH3", "space_group": "P2_13", "share_of_atoms": 0.173, "formation_energy_eV_per_atom": -0.365, "structure_is_from": "the Materials Project"}, {"formula": "C", "share_of_atoms": 0.103}, {"formula": "Mn3O4", "space_group": "I4_1/amd", "share_of_atoms": 0.067, "formation_energy_eV_per_atom": -2.125}, {"formula": "MnN", "space_group": "Fm-3m", "share_of_atoms": 0.019, "formation_energy_eV_per_atom": -0.664, "structure_is_from": "the Materials Project"}], "energy_above_that_mixture_meV_per_atom": 269}, "measured": ["Measured at 100 K: a = 7.386 Å, b = 8.434 Å, c = 9.442 Å, α = 71.82°, β = 72.08° and γ = 88.54° (Inorganic Chemistry, 2006; COD 4300423). The relaxed volume is 5.6% smaller. In the measured cell, the relaxed fractional coordinates put every atom but H within 0.19 Å of its measured place, and every H within 0.28 Å. A measured place of H is often rough, above all where it was found with X-rays, which hardly see H and put it too near the atom that it is bonded to.", "Measured: volume 10.19 Å³/atom (100 K, diffraction)."], "structure": {"cell": {"a": 7.188, "b": 8.349, "c": 9.165, "alpha": 72.99, "beta": 72.64, "gamma": 88.92}, "sites": [["Mn", "1a", 0, 0, 0], ["Mn", "1e", 0.5, 0.5, 0], ["C", "2i", 0.0532, 0.6594, 0.5782], ["C", "2i", 0.077, 0.4158, 0.2694], ["C", "2i", 0.1701, 0.1496, 0.4726], ["C", "2i", 0.2546, 0.6037, 0.5244], ["C", "2i", 0.2929, 0.2179, 0.3176], ["C", "2i", 0.4087, 0.751, 0.4649], ["O", "2i", 0.1874, 0.9141, 0.1493], ["N", "2i", -0.0008, 0.2112, 0.5243], ["N", "2i", 0.1688, 0.8765, 0.8293], ["N", "2i", 0.1988, 0.2251, 0.8707], ["N", "2i", 0.223, 0.7409, 0.8638], ["N", "2i", 0.2498, 0.3553, 0.2185], ["N", "2i", 0.2785, 0.6056, 0.893], ["N", "2i", 0.3459, 0.2547, 0.8899], ["N", "2i", 0.4954, 0.2895, 0.9069], ["H", "2i", 0.0404, 0.5256, 0.1876], ["H", "2i", 0.1245, 0.8688, 0.2668], ["H", "2i", 0.2091, 0.0449, 0.5581], ["H", "2i", 0.2662, 0.5497, 0.4267], ["H", "2i", 0.2785, 0.5054, 0.6242], ["H", "2i", 0.2987, 0.8467, 0.1228], ["H", "2i", 0.3912, 0.8458, 0.36], ["H", "2i", 0.397, 0.8105, 0.5582], ["H", "2i", 0.4281, 0.1638, 0.2729], ["H", "2i", 0.4447, 0.291, 0.5688]], "relaxed_in": "r²SCAN+rVV10", "before_relaxation": {"source": "a measured one from the Crystallography Open Database", "space_group": "P-1", "cell": {"a": 7.386, "b": 8.434, "c": 9.442, "alpha": 71.82, "beta": 72.08, "gamma": 88.54}, "sites": [["Mn", "1a", 0, 0, 0], ["Mn", "1e", 0.5, 0.5, 0], ["C", "2i", 0.0447, 0.6593, 0.5816], ["C", "2i", 0.0842, 0.4131, 0.2681], ["C", "2i", 0.1719, 0.1521, 0.4755], ["C", "2i", 0.2394, 0.5988, 0.5312], ["C", "2i", 0.2957, 0.2206, 0.3246], ["C", "2i", 0.3958, 0.7398, 0.4717], ["O", "2i", 0.1743, 0.8961, 0.1493], ["N", "2i", 0.0027, 0.2126, 0.5233], ["N", "2i", 0.1576, 0.872, 0.8315], ["N", "2i", 0.2139, 0.2189, 0.8698], ["N", "2i", 0.2179, 0.7401, 0.8664], ["N", "2i", 0.2558, 0.3552, 0.2218], ["N", "2i", 0.2785, 0.6078, 0.8957], ["N", "2i", 0.3531, 0.2523, 0.8908], ["N", "2i", 0.497, 0.2896, 0.9084], ["H", "2i", 0.0501, 0.504, 0.1981], ["H", "2i", 0.1242, 0.8593, 0.2491], ["H", "2i", 0.2071, 0.0619, 0.5455], ["H", "2i", 0.2477, 0.5509, 0.4486], ["H", "2i", 0.2586, 0.5114, 0.6194], ["H", "2i", 0.276, 0.8535, 0.1247], ["H", "2i", 0.3823, 0.8228, 0.38], ["H", "2i", 0.3854, 0.7898, 0.5521], ["H", "2i", 0.4094, 0.172, 0.2938], ["H", "2i", 0.4817, 0.3044, 0.5544]]}}, "notes_on_the_results": {"notes": ["DFT reaches this structure both by itself and after a learned potential has taken the relaxation's first steps. No distortion of lower symmetry was looked for, except any that an order of spins or orbitals brings, so the crystal may be unstable against one.", "Its volume ends 6% smaller than in the measured structure from which it began. The calculation leaves out thermal and zero-point expansion.", "The strongest bonds, judged by their lengths, form layers, and the shortest contact between those is N–H at 1.78 Å. Between atoms other than H it is O–N at 2.77 Å.", "The relaxed crystal is itself among the listed phases, and the Materials Project or the COD lists a sample in its space group.", "Its opposed Mn moments are equal, as in an antiferromagnet, and it counts as ferrimagnetic only because no symmetry relates their sites.", "The band gap runs from the top of the valence bands at the zone-boundary point k = (0, 0.5, 0.5) in the spin of the negative moments to the bottom of the conduction bands at the zone-boundary point k = (0.5, 0, 0) in the other. The least direct gap within one spin lies at the zone-boundary point k = (0.5, 0, 0). Here k is in the reciprocal axes of the conventional cell."]}, "run_times": {"relaxation_and_ground_state": ["The learned potential PET-OMat, first guess at the structure, which DFT may not use (52 atoms): 21 s on 4 vCPUs (Intel Xeon).", "r²SCAN+rVV10 single point, 17 runs (spin-polarised): from 9 s (52 atoms, 24 k-points, light settings) to 53 s (52 atoms, 96 k-points) on 16 vCPUs (AMD EPYC), summing to 5.4 min.", "r²SCAN+rVV10 relaxation, 9 runs (spin-polarised): from 18 s (52 atoms, 24 k-points, 2 steps) to 3.3 min (52 atoms, 80 k-points, 16 steps) on 16 vCPUs, summing to 10 min.", "r²SCAN+rVV10 single point with band energies, 2 runs (52 atoms, 96 k-points, spin-polarised): 74 s (bands at 87 k-points) and 86 s (bands at 52 k-points) on 16 vCPUs (AMD EPYC).", "Together these used 5.0 vCPU-hours."]}}